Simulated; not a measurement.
{"formula": "NaSbS2", "space_group": "C2/c", "property": "electronic permittivity and Born charges", "method": {"name": "HSE06 perturbation theory, with the ions held, on the structure from r²SCAN", "program": "dft", "known_error": "In our tests of HSE06 on 19 crystals without moments, the electronic permittivity was typically 2% from the measured one, and at worst 35% too low."}, "notes": ["The indices and the reflectance, at normal incidence, hold well below the gap and above the vibrations, and the polarisability is by Clausius and Mossotti's relation. A single permittivity is a mean over directions, and the single index and the reflectance follow from the mean electronic permittivity. The principal indices are listed lowest first, and the birefringence is their spread.", "Tensors have x along a and y in the plane of a and b, and a Born tensor is that of the atom at its site's listed position, with a row for each direction of the field.", "The structure's stability wasn't tested in HSE06.", "The values leave out spin–orbit coupling.", "The remaining notes are on the crystal's structure and ground state.", "The gap in r²SCAN is typically 20 to 30% too narrow, by our tests."], "caution": "Some of these results are doubtful; see the notes after them.", "structure": {"cell": {"a": 8.285, "b": 8.328, "c": 6.863, "beta": 124.58}, "sites": [["Na", "4e", 0, 0.1343, 0.25], ["Sb", "4e", 0, 0.6015, 0.25], ["S", "8f", 0.2213, 0.4114, 0.2407]], "relaxed_in": "r²SCAN", "starting_structure": "a measured one from the Crystallography Open Database"}, "values": {"electronic_permittivity": 6.55, "refractive_index": 2.56, "principal_refractive_indices": [2.338, 2.386, 2.913], "birefringence": 0.575, "reflectance_below_the_gap": 0.192, "electronic_polarisability_Å3_per_formula_unit": 15.1, "electronic_permittivity_tensor": [[6.83, 0, -1.37], [0, 5.47, 0], [-1.37, 0, 7.35]], "born_charges_e": [{"site": "Na", "mean": 1.27, "tensor": [[1.15, 0, 0.14], [0, 1.2, 0], [0.15, 0, 1.47]]}, {"site": "Sb", "mean": 3.33, "tensor": [[3.23, 0, -1.54], [0, 1.98, 0], [-1.6, 0, 4.79]]}, {"site": "S", "mean": -2.3, "tensor": [[-2.19, 1.19, 0.7], [0.63, -1.59, 0.04], [0.72, -0.54, -3.13]]}]}, "ground_state": {"method": "r²SCAN", "program": "dft", "energy_above_hull_meV_per_atom": 0, "magnetic_order": "none"}, "notes_on_the_results": {"notes": ["Where the gap without exact exchange is narrow or closed, as it is here, HSE06's electronic permittivity can be far off.", "The remaining notes are on the crystal's structure and ground state.", "The crystal's relaxation began in space group P-1 with 8 atoms in the primitive cell, and ended within 0.03 Å of the higher symmetry of space group C2/c."]}, "run_times": {"this_property": ["HSE06 single point (8 atoms, 48 k-points): 14 s on 16 vCPUs (AMD EPYC).", "HSE06 DFPT permittivity and Born charges with their ground state (8 atoms, 48 k-points, 8×8×8 k-mesh for the field's response in a reduced basis, 10×10×10 k-mesh for the sum of the electric susceptibility, 2×2×2 k-mesh for the exact exchange in that response): 16 min on 32 vCPUs (AMD EPYC).", "Together these used 8.5 vCPU-hours."]}}